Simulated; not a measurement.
{"formula": "HfZr2Ni3PdAs4", "space_group": "Pm", "property": "Bader charges", "method": {"name": "r²SCAN, with Bader's analysis of the density", "program": "our DFT code", "known_error": "In our tests on over 100 crystals, our DFT code's and VASP's mean charges of an element differed by 0.01 e in the median, and by about 0.3 e at most, in perchlorates, where our DFT code's match a calculation with all the electrons."}, "notes": ["Sites are numbered by element in the order of the structure's list, and are given only where an element's atoms differ by 0.05 e or more.", "A Bader charge is not an oxidation state: in a salt it's usually smaller, and in an alloy it also counts how the atoms share the space.", "Our own script averages the atoms' charges, and gives any maximum of the density on a bond between two like atoms of a non-metal or metalloid to those atoms.", "Electrons between the atoms, as in an electride, count as an atom's unless the density has a maximum there.", "The values leave out spin–orbit coupling."], "values": {"mean_charges_e": {"Hf": 1.64, "Zr": 1.65, "Ni": -0.22, "Pd": -0.43, "As": -0.96}, "charges_of_unlike_sites_e": {"Zr1": 1.62, "Zr2": 1.68, "Ni1": -0.19, "Ni2": -0.25, "Ni3": -0.23, "As1": -0.92, "As2": -0.77, "As3": -1.02, "As4": -1.15}, "mean_basin_volumes_Å3": {"Hf": 13.5, "Zr": 13.8, "Ni": 13.1, "Pd": 19.0, "As": 21.0}}, "structure": {"cell": {"a": 6.551, "b": 3.826, "c": 7.316, "beta": 90.09}, "sites": [["Hf", "1a", 0, 0, 0], ["Zr", "1a", 0.4866, 0, 0.8731], ["Zr", "1b", 0.9403, 0.5, 0.383], ["Ni", "1a", 0.0899, 0, 0.6335], ["Ni", "1b", 0.3002, 0.5, 0.1285], ["Ni", "1b", 0.8445, 0.5, 0.7513], ["Pd", "1a", 0.6067, 0, 0.2607], ["As", "1a", 0.2259, 0, 0.3189], ["As", "1a", 0.7181, 0, 0.5844], ["As", "1b", 0.2109, 0.5, 0.7927], ["As", "1b", 0.709, 0.5, 0.0558]], "relaxed_in": "r²SCAN", "starting_structure": "a calculated one from the Open Quantum Materials Database"}, "ground_state": {"method": "r²SCAN", "program": "our DFT code", "energy_above_hull_meV_per_atom": 38, "magnetic_order": "none"}, "run_times": {"this_property": ["Our DFT code, r²SCAN single point with Bader charges (11 atoms, 480 k-points): 31 s on 16 vCPUs (AMD EPYC)."]}}